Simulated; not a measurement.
{"formula": "C2H4N4O2S2", "space_group": "P2_1/c", "property": "electric field gradients and quadrupole couplings", "method": {"name": "r²SCAN+rVV10", "program": "dft", "known_error": "In our tests on 74 crystals, 83 quadrupole couplings of various elements lay typically 10% from the measured ones, and within 25% four times in five, though small ones can be far off."}, "notes": ["The gradients are for atoms at rest. Vzz is the tensor's principal value of largest size. A coupling is the size of eQVzz/h, for the isotope's tabulated quadrupole moment Q (Stone, IAEA, INDC(NDS)-0833, 2021). A site's number counts its element's sites in the structure's order.", "Our tests had no ²H, and no ¹⁴N in a molecule. Where water or a CH₃, NH₃ or NH₄ group turns, a measured coupling is an average, and can be far smaller.", "The remaining notes are on the crystal's structure and ground state.", "In a crystal of molecules, the gap in r²SCAN+rVV10 was typically 35 to 45% narrower than by G₀W₀ in our tests."], "caution": "Some of these results are doubtful; see the notes after them.", "structure": {"cell": {"a": 7.212, "b": 10.693, "c": 10.507, "beta": 129.4}, "sites": [["C", "4e", 0.0166, 0.2063, 0.1475], ["C", "4e", 0.259, 0.1385, 0.6555], ["H", "4e", 0.0583, 0.6222, 0.2179], ["H", "4e", 0.2239, 0.5686, 0.4221], ["H", "4e", 0.2041, 0.6287, 0.6759], ["H", "4e", 0.3438, 0.5893, 0.8841], ["O", "4e", 0.3271, 0.5643, 0.0581], ["O", "4e", 0.4574, 0.0286, 0.1424], ["N", "4e", 0.0174, 0.7162, 0.492], ["N", "4e", 0.1095, 0.6309, 0.3324], ["N", "4e", 0.1192, 0.1941, 0.5142], ["N", "4e", 0.3196, 0.5721, 0.7791], ["S", "4e", 0.2361, 0.192, 0.8008], ["S", "4e", 0.458, 0.017, 0.6996]], "relaxed_in": "r²SCAN+rVV10", "starting_structure": "a measured one from the Crystallography Open Database"}, "values": {"sites": {"C1": {"Vzz_1e21_V_per_m2": -1.84, "asymmetry": 0.59}, "C2": {"Vzz_1e21_V_per_m2": 1.55, "asymmetry": 0.27}, "H1": {"Vzz_1e21_V_per_m2": 3.37, "asymmetry": 0.18, "isotope": "2H", "quadrupole_coupling_size_MHz": 0.233, "highest_NQR_line_MHz": 0.185}, "H2": {"Vzz_1e21_V_per_m2": 3.44, "asymmetry": 0.18, "isotope": "2H", "quadrupole_coupling_size_MHz": 0.238, "highest_NQR_line_MHz": 0.189}, "H3": {"Vzz_1e21_V_per_m2": 2.37, "asymmetry": 0.25, "isotope": "2H", "quadrupole_coupling_size_MHz": 0.164, "highest_NQR_line_MHz": 0.133}, "H4": {"Vzz_1e21_V_per_m2": 3.29, "asymmetry": 0.18, "isotope": "2H", "quadrupole_coupling_size_MHz": 0.228, "highest_NQR_line_MHz": 0.181}, "O1": {"Vzz_1e21_V_per_m2": 11.9, "asymmetry": 0.2, "isotope": "17O", "quadrupole_coupling_size_MHz": 7.37, "highest_NQR_line_MHz": 2.19}, "O2": {"Vzz_1e21_V_per_m2": 11.7, "asymmetry": 0.28, "isotope": "17O", "quadrupole_coupling_size_MHz": 7.27, "highest_NQR_line_MHz": 2.15}, "N1": {"Vzz_1e21_V_per_m2": 7.9, "asymmetry": 0.58, "Vzz_axis": "at 43° to its shortest bond (to C)", "isotope": "14N", "quadrupole_coupling_size_MHz": 3.9, "highest_NQR_line_MHz": 3.5}, "N2": {"Vzz_1e21_V_per_m2": -8.15, "asymmetry": 0.36, "Vzz_axis": "at 85° to the line to its nearest atom, an H", "isotope": "14N", "quadrupole_coupling_size_MHz": 4.03, "highest_NQR_line_MHz": 3.39}, "N3": {"Vzz_1e21_V_per_m2": -9.17, "asymmetry": 0.28, "Vzz_axis": "at 45° to its shortest bond (to C)", "isotope": "14N", "quadrupole_coupling_size_MHz": 4.53, "highest_NQR_line_MHz": 3.72}, "N4": {"Vzz_1e21_V_per_m2": -8.38, "asymmetry": 0.58, "Vzz_axis": "at 79° to the line to its nearest atom, an H", "isotope": "14N", "quadrupole_coupling_size_MHz": 4.14, "highest_NQR_line_MHz": 3.71}, "S1": {"Vzz_1e21_V_per_m2": 16.9, "asymmetry": 0.81, "isotope": "33S", "quadrupole_coupling_size_MHz": 28.3, "highest_NQR_line_MHz": 15.6}, "S2": {"Vzz_1e21_V_per_m2": -2.24, "asymmetry": 0.62, "isotope": "33S", "quadrupole_coupling_size_MHz": 3.77, "highest_NQR_line_MHz": 2.0}}}, "ground_state": {"method": "r²SCAN+rVV10", "program": "dft", "energy_above_hull_meV_per_atom": 251, "magnetic_order": "none"}, "notes_on_the_results": {"notes": ["By Löwdin's projections, N2's p orbital along the axis of Vzz holds 1.66 electrons, and the two across it 1.28 each on average; N3's p orbital along the axis of Vzz holds 1.54 electrons, and the two across it 1.10 each on average; N4's p orbital along the axis of Vzz holds 1.77 electrons, and the two across it 1.31 each on average. These counts move charge from anions to cations, so they compare only between sites with like neighbours, and to about 0.03 electron. In our tests such counts followed large changes of a gradient, but not always those of about 10%.", "Where the asymmetry is near 1, Vzz's sign and axis say little."]}, "run_times": {"this_property": ["r²SCAN+rVV10 single point with electric field gradients (56 atoms, 60 k-points): 24 s on 16 vCPUs (AMD EPYC).", "r²SCAN+rVV10 single point (56 atoms, 60 k-points): 30 s on 16 vCPUs (AMD EPYC).", "Together these used 14 vCPU-minutes."]}}